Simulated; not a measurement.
{"property": "formation energy and charge levels of a defect in a 2D semiconductor or insulator", "host": "monolayer ZrSe₂ (1T)", "formula": "ZrSe2", "defect": "Bi on a site of Se", "symbol": "Bi_Se", "series": ["Atoms on a site of Se, in monolayer ZrSe₂, with what is put in changing", "Monolayers with Bi on the site of an anion, with the host changing"], "method": "Plane-wave PAW DFT in our DFT code, on a free-standing monolayer that repeats only in its plane, with no symmetry and no vibrations. r²SCAN+rVV10 made 77 rough relaxations in a cell of 36 sites at one k-point, from different sites, remade bonds, random moves and net spins, and from the lowest neutral shapes among 120 relaxations in a learned potential. The search had no starts from the learned potential PET-MAD. In 3,051 other cases its starts gave a neutral form over 0.1 eV (4% of a typical gap) below the other first starts' in 1.0%, and such a form of another defect in 2.4%. That test covered only neutral states. r²SCAN+rVV10 relaxed the lowest few at each charge in the main cell of 108 sites at Γ, and HSE06, which has no dispersion here, relaxed the lowest few of those, and each charge's shape at the next. r²SCAN+rVV10 also tried HSE06's lowest. rev-vdW-DF2 relaxed only r²SCAN+rVV10's lowest, or failing that HSE06's. Each of these three functionals has its own lattice, which is held. Forces were brought under 0.025 eV/Å. The charges from −2 to +2 were tried. The screened hybrid is a single point on HSE06's structure. It is r²SCAN with a share of exact exchange that follows the sheet's calculated screening, from 7% at short range to 100% at long range. Spin–orbit coupling is only in the values that name it, which are single points with any moment along the normal. Each listed charge's lowest state in the main cell was tested by our DFT code's search for lower electronic states. A charged cell is corrected to a lone defect by our own form of the dielectric-slab correction (after Komsa and others, Phys. Rev. X 4, 031044), with r²SCAN+rVV10's static polarisabilities and the far atoms' potentials.", "lab_check_and_known_error": "This kind missed its lab check for levels, sites and ionisation energies, and passed it for the type of doping. The levels were measured by tunnelling in Mo and W dichalcogenides on substrates, while these sheets are free, and are themselves uncertain by 0.1 to 0.35 eV. With spin–orbit shifts added, HSE06's one-electron levels missed 21 measured depths by 0.30 eV on average (14% of the gap, against a mark of 10%), mostly by being shallower, and ordered 87% of clearly different pairs rightly. Its charge transition levels missed 12 by 0.29 eV (15%), the screened hybrid's by 0.27 (14%), and both ordered only 55% rightly. HSE06 had the measured type of doping in 24 of 26 cases, and the site, shape or spin in 10 of 14, some of them measured on thicker crystals, and two hosts' ionisation energies missed by 3% on average. Before doubtful measurements were set aside those were 25 of 29, 10 of 15 and, for three hosts, 6%. No formation energy was checked against a measurement. In r²SCAN+rVV10, and mostly in Mo and W dichalcogenides, a cell about twice as large moved formation energies and levels by 0.02 eV on average (under 1% of the mean energy or gap), though a shallow carrier's can move by 0.2. In that functional VASP repeated 49 formation energies to 0.02 eV on average (0.7% of their mean size), and 99 levels to under 0.01 eV (0.3% of the gap). In 59 cases from across this kind, a search with three times the starts found an HSE06 state that was over 0.1 eV lower (4% of a typical gap) at 10 of 195 charges, by up to 0.85 eV, though at none in a Mo or W dichalcogenide.", "definitions": "A defect counts as named while its guests stay near their sites and no other atom leaves its own by most of a bond. Other defects of the same atoms, such as swaps, weren't searched in full. Charge transition levels are thermodynamic, between the lowest shapes and spins found at each charge, and include the weakly screened energy of charging a sheet in vacuum. Of the band gaps, only the screened hybrid's and G₀W₀'s have that energy too, so a level just beyond another method's edge (a negative depth) can be inside a free sheet's gap. The screened hybrid's depths can be a few tenths of an eV too large, as its gap is mostly wider than G₀W₀'s and lacks spin–orbit coupling. A substrate or a dielectric would narrow the gap, and make donors and acceptors shallower. A carrier spreads over the cell if its mean weight on the outer half of the atoms is over 60% of that on all. A charge that is only such a carrier isn't counted, and a method that doesn't hold a charge has no value for its levels. A defect that is positive at mid-gap acts as a donor, and one that is negative as an acceptor, while a neutral one may still be a deep trap. There two charges are given where a level lies within 0.1 eV, and a neutral defect's spread carrier counts as given up. The screening length is 2π times the in-plane polarisability. One-electron levels are Kohn–Sham eigenvalues above that method's valence band, aligned by the far atoms with no charge correction. They're among the ten bands on either side of the last filled one, less those that spread over the cell. Without spin or spin–orbit coupling each holds two electrons. HSE06's solid reservoirs have r²SCAN+rVV10's cells, which are scaled to its own minimum unless they hold layers, chains or molecules. In a limit that is rich in one of the host's elements, the monolayer sets the other's, and no further compound is considered. A method in which the monolayer is unstable against its elements has no such limits. Heights count from the bent sheet, and nearest atoms are in Å from the defect's middle, with z along the normal. Moments are Hirshfeld's. A small v is a vacancy.", "notes": ["Bi_Se(+2) ended with another shape in rev-vdW-DF2 than it started with.", "Bi_Se(+1) has another spin within 0.05 eV in HSE06, so its spin is undecided.", "Bi_Se(+1) ended with other moments in r²SCAN+rVV10 with spin–orbit coupling than it started with.", "At the charge -2, r²SCAN+rVV10 didn't hold a further electron at the defect.", "The charge +3 wasn't tried, and may be stable too."], "host_values": {"lattice_constants_Å": {"HSE06": [3.792], "r²SCAN+rVV10": [3.793], "rev-vdW-DF2": [3.777]}, "bonds_in_HSE06_Å": {"Zr–Se": [2.69]}, "band_gap_eV": {"HSE06": 1.21, "screened hybrid": 1.82, "r²SCAN+rVV10": 0.84, "rev-vdW-DF2": 0.46, "r²SCAN+rVV10 with spin–orbit coupling": 0.69, "G₀W₀ from r²SCAN, on HSE06's structure": 1.74}, "valence_band_from_the_vacuum_eV": {"HSE06": -6.18, "screened hybrid": -6.5, "r²SCAN+rVV10": -5.99, "rev-vdW-DF2": -5.76, "r²SCAN+rVV10 with spin–orbit coupling": -5.83}, "static_screening_length_in_r²SCAN+rVV10_Å": 169.1, "carriers_trapped_by_the_perfect_sheet": {"about": "In the same cells and methods, the sheet with no defect was searched for a pair of holes or of electrons that traps itself, from joined atoms and broken bonds, and in HSE06 for a single carrier, from a few distortions. A positive depth means that they are lower trapped than in the band, and a negative one that the state is metastable. No barrier to trapping was calculated, and none of this was checked against a measurement.", "states": [{"carriers": "two holes", "structure_in_HSE06": "Of the host's atoms, these have drawn together: Se–Se from 3.79 to 2.39 Å. Of the host's atoms, these have drawn apart: Se–Zr from 2.69 to 3.69 Å (×2). The sheet bends by 0.3 Å across the cell.", "transition": "(+2/0)", "above_the_valence_band_eV": {"HSE06": -0.48, "screened hybrid": -0.25, "r²SCAN+rVV10": -0.73}}]}, "formation_energy_eV_per_formula_unit": {"HSE06": -4.71, "r²SCAN+rVV10": -4.49, "rev-vdW-DF2": -3.9}}, "formation_energy_when_neutral_eV": {"from solid Bi (R-3m) and solid Se (P3_121)": {"HSE06": 3.06, "r²SCAN+rVV10": 3.02, "rev-vdW-DF2": 2.64}, "on the two limits": "They are lower bounds, since a guest's own compounds with the host's elements may form first, which can raise them by several eV.", "Zr-rich, with Bi from solid Bi (R-3m)": {"HSE06": 0.71, "r²SCAN+rVV10": 0.77, "rev-vdW-DF2": 0.69}, "Se-rich, with Bi from solid Bi (R-3m)": {"HSE06": 3.06, "r²SCAN+rVV10": 3.02, "rev-vdW-DF2": 2.64}}, "charge_with_the_Fermi_level_at_mid_gap": {"HSE06": "+1", "screened hybrid": "+1", "r²SCAN+rVV10": "+1", "rev-vdW-DF2": "+1 or 0"}, "charges_stable_within_the_gap": {"HSE06": [2, 1, 0, -1], "screened hybrid": [2, 1, 0, -1]}, "charge_transition_levels": [{"transition": "(+2/+1)", "caution": "Some of these results are doubtful; see the notes after them.", "from_the_vacuum_eV": {"HSE06": -5.76, "screened hybrid": -5.86, "r²SCAN+rVV10": -5.85, "rev-vdW-DF2": -5.72, "r²SCAN+rVV10 with spin–orbit coupling": -5.94}, "above_the_valence_band_eV": {"HSE06": 0.42, "screened hybrid": 0.63, "r²SCAN+rVV10": 0.14, "rev-vdW-DF2": 0.04, "r²SCAN+rVV10 with spin–orbit coupling": -0.1}, "below_the_conduction_band_eV": {"HSE06": 0.79, "screened hybrid": 1.19, "r²SCAN+rVV10": 0.7, "rev-vdW-DF2": 0.41, "r²SCAN+rVV10 with spin–orbit coupling": 0.79}, "notes_on_the_results": {"caution": ["In rev-vdW-DF2 a carrier spreads over the cell, unlike in HSE06."]}}, {"transition": "(+1/0)", "caution": "Some of these results are doubtful; see the notes after them.", "from_the_vacuum_eV": {"HSE06": -5.45, "screened hybrid": -5.47, "r²SCAN+rVV10": -5.46, "rev-vdW-DF2": -5.5, "r²SCAN+rVV10 with spin–orbit coupling": -5.4}, "above_the_valence_band_eV": {"HSE06": 0.73, "screened hybrid": 1.02, "r²SCAN+rVV10": 0.53, "rev-vdW-DF2": 0.26, "r²SCAN+rVV10 with spin–orbit coupling": 0.43}, "below_the_conduction_band_eV": {"HSE06": 0.48, "screened hybrid": 0.8, "r²SCAN+rVV10": 0.31, "rev-vdW-DF2": 0.2, "r²SCAN+rVV10 with spin–orbit coupling": 0.26}, "notes_on_the_results": {"caution": ["The defect overlaps its images, so this value depends on the cell's size. In r²SCAN+rVV10 it moves by -0.14 eV from Γ to the zone's boundary."]}}, {"transition": "(0/-1)", "from_the_vacuum_eV": {"HSE06": -5.31, "screened hybrid": -5.34, "r²SCAN+rVV10": -5.31, "rev-vdW-DF2": -5.23, "r²SCAN+rVV10 with spin–orbit coupling": -5.17}, "above_the_valence_band_eV": {"HSE06": 0.87, "screened hybrid": 1.16, "r²SCAN+rVV10": 0.68, "rev-vdW-DF2": 0.54, "r²SCAN+rVV10 with spin–orbit coupling": 0.66}, "below_the_conduction_band_eV": {"HSE06": 0.34, "screened hybrid": 0.67, "r²SCAN+rVV10": 0.16, "rev-vdW-DF2": -0.08, "r²SCAN+rVV10 with spin–orbit coupling": 0.03}}], "agreement_of_the_methods": "HSE06, r²SCAN+rVV10 and rev-vdW-DF2 agree on the sign of the formation energy from the elements, and span 0.42 eV, or 14% of the largest. HSE06, screened hybrid, r²SCAN+rVV10 and rev-vdW-DF2 agree on its charge at mid-gap, though a level lies close to there. From the vacuum, the 4 functionals' (+2/+1) levels span 0.14 eV, or 12% of HSE06's gap. From the vacuum, the 4 functionals' (+1/0) levels span 0.05 eV, or 4% of HSE06's gap. From the vacuum, the 4 functionals' (0/-1) levels span 0.11 eV, or 9% of HSE06's gap.", "states": [{"charge": 2, "method": "HSE06", "net_spin_μB": 1, "structure": "One Bi lies 0.64 Å outwards and 0.78 Å sideways from a site of Se, with 1 Se at 2.79 Å and 2 Zr at 3.16 and 3.29 Å. From it, that site's other neighbours are 1 Zr at 3.94 Å. The sheet bends by 0.4 Å across the cell.", "largest_moments_μB": ["Bi 0.46", "Se 0.08", "Zr 0.07", "Se 0.06", "Zr 0.05"], "Bader_charges_e": ["Bi +0.16"], "one_electron_levels_in_the_gap_eV": {"HSE06": ["0.43: up, filled, 47% on Se, 32% on Bi, 21% on Zr", "1.16: down, empty, 52% on Zr, 35% on Se, 13% on Bi"], "r²SCAN+rVV10 with spin–orbit coupling": ["0.28: filled", "0.61: empty"]}, "charge_correction_eV": 1.69, "nearest_atoms": ["Bi 0.00 0.00 1.88", "Se 1.48 2.29 1.26", "Zr -2.22 0.43 -0.51", "Zr -0.21 -3.15 -0.48", "Zr 1.78 0.39 -0.70", "Se -2.07 2.49 1.25", "Se 3.42 -0.72 1.18", "Se -1.99 -3.89 1.34", "Se -3.82 -0.70 1.30", "Se 1.61 -3.89 1.29", "Se -2.10 -1.85 -1.83", "Se 1.67 -1.91 -1.93", "Se -0.26 1.49 -1.99"]}, {"charge": 1, "method": "HSE06", "net_spin_μB": 2, "structure": "One Bi lies 0.55 Å outwards from a site of Se, with 3 Zr at 3.22 Å. The sheet bends by 0.3 Å across the cell.", "largest_moments_μB": ["Bi 0.93", "Zr 0.09", "Zr 0.09", "Zr 0.09", "Se 0.05", "Se 0.05", "Se 0.05"], "Bader_charges_e": ["Bi -0.21"], "one_electron_levels_in_the_gap_eV": {"HSE06": ["0.32 (×2): up, filled, 57% on Se, 26% on Bi, 16% on Zr"], "r²SCAN+rVV10 with spin–orbit coupling": ["0.33 (×2): filled"]}, "charge_correction_eV": 0.43, "nearest_atoms": ["Bi 0.00 0.00 1.88", "Zr 0.00 -2.27 -0.41", "Zr -1.96 1.13 -0.41", "Zr 1.97 1.14 -0.41", "Se 1.83 -3.18 1.35", "Se 3.67 0.00 1.35", "Se 1.84 3.17 1.35", "Se -1.83 3.17 1.35", "Se -1.83 -3.18 1.35", "Se -3.66 0.00 1.35", "Se 1.92 -1.11 -1.83", "Se -1.92 -1.11 -1.83", "Se 0.00 2.22 -1.83"], "next_states_found": [{"higher_by_eV": {"HSE06": 0.02}, "net_spin_μB": 0, "structure": "One Bi lies 0.56 Å outwards and 0.61 Å sideways from a site of Se, with 1 Se at 2.85 Å and 3 Zr at 3.08, 3.11 and 3.70 Å. The sheet bends by 0.3 Å across the cell."}]}, {"charge": 0, "method": "HSE06", "net_spin_μB": 1, "structure": "One Bi lies 0.50 Å outwards and 0.09 Å sideways from a site of Se, with 3 Zr at 3.05 and 3.09 (×2) Å.", "largest_moments_μB": ["Bi 0.45", "Zr 0.09", "Zr 0.07", "Se 0.05"], "Bader_charges_e": ["Bi -0.50"], "one_electron_levels_in_the_gap_eV": {"HSE06": ["0.31: up, filled, 57% on Se, 24% on Bi, 19% on Zr", "0.41: up, filled, 48% on Se, 28% on Bi, 24% on Zr", "0.51: down, filled, 43% on Se, 30% on Bi, 27% on Zr", "1.11: down, empty, 38% on Zr, 32% on Se, 30% on Bi"], "r²SCAN+rVV10 with spin–orbit coupling": ["0.18: filled", "0.33: filled", "0.42: filled"]}, "nearest_atoms": ["Bi 0.00 0.00 1.96", "Zr 0.08 -2.25 -0.16", "Zr 1.98 1.02 -0.19", "Zr -1.87 1.05 -0.20", "Se 1.89 3.13 1.50", "Se -1.79 -3.25 1.51", "Se -1.83 3.20 1.47", "Se -3.72 -0.05 1.47", "Se 1.96 -3.31 1.48", "Se 3.83 -0.08 1.47", "Se -1.84 -1.17 -1.67", "Se 0.06 2.14 -1.68", "Se 1.99 -1.18 -1.68"], "next_states_found": [{"higher_by_eV": {"HSE06": 0.29}, "net_spin_μB": 3, "structure": "One Bi lies 0.55 Å outwards from a site of Se, with 3 Zr at 3.22 Å. The sheet bends by 0.2 Å across the cell."}]}, {"charge": -1, "method": "HSE06", "net_spin_μB": 0, "structure": "One Bi lies 0.48 Å outwards from a site of Se, with 3 Zr at 2.94 Å.", "Bader_charges_e": ["Bi -0.82"], "one_electron_levels_in_the_gap_eV": {"HSE06": ["0.37 (×2): filled, 45% on Se, 28% on Bi, 27% on Zr"], "r²SCAN+rVV10 with spin–orbit coupling": ["0.16 (×2): filled", "0.40 (×2): filled"]}, "charge_correction_eV": 0.4, "nearest_atoms": ["Bi 0.00 0.00 2.10", "Zr 0.00 -2.16 0.10", "Zr -1.86 1.08 0.10", "Zr 1.87 1.08 0.10", "Se 1.89 -1.09 -1.47", "Se 0.00 2.18 -1.48", "Se -1.89 -1.09 -1.48", "Se 1.94 -3.32 1.63", "Se 3.85 -0.02 1.63", "Se 1.91 3.34 1.62", "Se -3.84 -0.02 1.62", "Se -1.91 3.34 1.62", "Se -1.93 -3.32 1.62"]}], "lowest_neutral_shapes_of_the_search": [{"method": "r²SCAN+rVV10, roughly, in the small cell", "above_the_lowest_eV": 0.0, "net_spin_μB": 1, "structure": "One Bi lies 0.50 Å outwards and 0.07 Å sideways from a site of Se, with 3 Zr at 3.09 (×2) and 3.11 Å."}, {"method": "r²SCAN+rVV10, roughly, in the small cell", "above_the_lowest_eV": 1.18, "net_spin_μB": 1, "structure": "One Bi lies 0.26 Å sideways from a site of Se, with 1 Se at 2.94 Å and 3 Zr at 2.96 (×2) and 3.08 Å."}], "run_times": ["r²SCAN+rVV10 single point in our DFT code (36 atoms): 15 s on 4 vCPUs (AMD EPYC).", "r²SCAN+rVV10 rough relaxations of the search, up to eight in turn, in our DFT code, 18 runs (36 atoms): 70 to 1,213 s each on 4 vCPUs (AMD EPYC 9755).", "relaxations with a learned potential, and not DFT (36 atoms): 4 s on one shared H100.", "r²SCAN+rVV10 single point in our DFT code, 6 runs (108 atoms): 42 to 289 s each on 16 vCPUs (AMD EPYC, AMD EPYC 9755, Intel Xeon Platinum 8488C).", "r²SCAN+rVV10 relaxation in our DFT code, 11 runs (108 atoms): 163 to 727 s each on 16 vCPUs (AMD EPYC 9755, Intel Xeon 6975P-C, Intel Xeon Platinum 8488C).", "HSE06 single point in our DFT code (108 atoms): 16 s on one H200.", "HSE06 relaxation in our DFT code, 13 runs (108 atoms): 18 to 35 s each on one H100.", "HSE06 search for a lower electronic state in our DFT code, 5 runs (108 atoms): 38 to 60 s each on one H100.", "r²SCAN+rVV10 search for a lower electronic state in our DFT code, 5 runs (108 atoms): 541 to 958 s each on 16 vCPUs (AMD EPYC 9755, Intel Xeon 6975P-C, Intel Xeon Platinum 8375C).", "screened hybrid single point in our DFT code (108 atoms): 32 s on one H200.", "screened hybrid single point with a search for a lower electronic state in our DFT code, 4 runs (108 atoms): 66 to 143 s each on one H100.", "rev-vdW-DF2 single point in our DFT code (108 atoms): 57 s on 16 vCPUs (AMD EPYC).", "rev-vdW-DF2 relaxation with a search for a lower electronic state in our DFT code, 4 runs (108 atoms): 86 to 663 s each on 16 vCPUs (AMD EPYC 9755, Intel Xeon 6975P-C).", "r²SCAN+rVV10 spin–orbit single point in our DFT code (108 atoms): 15 s on one H200.", "r²SCAN+rVV10 spin–orbit single point with a search for a lower electronic state in our DFT code, 4 runs (108 atoms): 27 to 230 s each on one H100."]}